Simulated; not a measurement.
{"formula": "SbP3O9", "space_group": "Cc", "property": "Seebeck coefficient against doping and temperature", "of": {"carriers": "electrons"}, "method": {"name": "Boltzmann equation at a constant relaxation time, on HSE06's bands with spin–orbit coupling, as our own script fitted them to its levels and r²SCAN's", "program": "The DFT code and BoltzTraP2 26.3.1", "known_error": "In our only tests with gaps over 1 eV in r²SCAN, on three oxides and TiCoSb, whose gaps reach 2.2 eV, it fell short of all 14 measured coefficients, typically by a third. Our checks add no k-points between the lines that a note describes, so a value can occasionally be off by several times what they show, above all where many bands cross near an edge, as in a supercell."}, "notes": ["Each mass is that of one parabolic band with as many electrons and the same conductivity or Seebeck coefficient.", "The values without an axis are for grains of all orientations side by side. In so low a symmetry the axes are the conductivity's principal ones, which are found anew at each doping and temperature.", "While one sign of carrier conducts, the coefficient depends on how the relaxation time changes with energy, and not on its length. The second set of values has scattering in proportion to the density of states, which in doped crystals missed measurements by more, nearly always falling short, and sometimes had the wrong sign.", "The highest power factor is sought among the dopings of 10¹⁷ to 10²¹ per cm³ that give the coefficient the carriers' own sign, and leave the Fermi level within 0.5 eV of the gap.", "Doping only moves the Fermi level in the static crystal's bands, which is crude at 10²¹ per cm³. Phonon drag and polarons are left out, and whether the crystal can be so doped or so heated isn't calculated.", "The remaining notes are on the crystal's structure and ground state.", "The gap in r²SCAN is typically 20 to 30% too narrow, by our tests."], "caution": "The crystal's structure or ground state is in some doubt; see the notes after the results.", "structure": {"cell": {"a": 13.938, "b": 6.595, "c": 10.267, "beta": 124.76}, "sites": [["Sb", "4a", 0, 0.2667, 0], ["P", "4a", 0.17, 0.1424, 0.8796], ["P", "4a", 0.2449, 0.4263, 0.736], ["P", "4a", 0.3437, 0.0611, 0.6758], ["O", "4a", 0.0614, 0.2432, 0.8481], ["O", "4a", 0.1601, 0.0357, 0.2872], ["O", "4a", 0.1215, 0.5066, 0.1158], ["O", "4a", 0.2504, 0.3171, 0.8776], ["O", "4a", 0.2647, 0.2514, 0.6465], ["O", "4a", 0.248, 0.1035, 0.0682], ["O", "4a", 0.3408, 0.5755, 0.8029], ["O", "4a", 0.402, 0.0038, 0.3461], ["O", "4a", 0.42, 0.1045, 0.6219]], "relaxed_in": "r²SCAN", "starting_structure": "a calculated one from the Alexandria database"}, "values": {"net_doping_per_cm3": [1e+18, 1e+19, 1e+20, 1e+21], "seebeck_coefficient_microvolt_per_K": {"300 K": [-586, -389, -204, -72], "600 K": [-683, -485, -290, -107], "900 K": [-720, -522, -324, -127]}, "seebeck_coefficient_with_scattering_by_density_of_states_microvolt_per_K": {"300 K": [-515, -318, -131, -21], "600 K": [-613, -415, -221, -61], "900 K": [-668, -470, -274, -92]}, "seebeck_coefficient_by_axis_microvolt_per_K": {"best conducting": {"300 K": [-594, -397, -213, -82], "600 K": [-694, -495, -300, -114], "900 K": [-727, -529, -331, -131]}, "second": {"300 K": [-567, -370, -182, -34], "600 K": [-650, -452, -256, -70], "900 K": [-690, -492, -294, -99]}, "third": {"300 K": [-578, -381, -194, -62], "600 K": [-675, -477, -282, -108], "900 K": [-722, -524, -326, -137]}}, "conductivity_over_relaxation_time_1e18_per_ohm_m_s": {"300 K": [0.016, 0.16, 1.5, 10], "600 K": [0.011, 0.11, 1.1, 8.1], "900 K": [0.0082, 0.082, 0.8, 6.4]}, "conductivity_over_relaxation_time_by_axis_1e18_per_ohm_m_s": {"best conducting": {"300 K": [0.031, 0.31, 3.0, 22], "600 K": [0.023, 0.23, 2.3, 18], "900 K": [0.018, 0.18, 1.7, 15]}, "second": {"300 K": [0.012, 0.12, 1.1, 5.1], "600 K": [0.0067, 0.066, 0.62, 3.7], "900 K": [0.0042, 0.042, 0.4, 2.8]}, "third": {"300 K": [0.0053, 0.052, 0.49, 2.8], "600 K": [0.0034, 0.034, 0.32, 2.3], "900 K": [0.0025, 0.025, 0.24, 1.9]}}, "fermi_level_above_the_conduction_band_bottom_eV": {"300 K": [-0.11, -0.05, 0.02, 0.13], "600 K": [-0.29, -0.17, -0.05, 0.1], "900 K": [-0.5, -0.32, -0.14, 0.07]}, "conductivity_mass_in_electron_masses": {"300 K": [1.8, 1.8, 1.9, 2.8], "600 K": [2.5, 2.6, 2.6, 3.5], "900 K": [3.4, 3.5, 3.5, 4.4]}, "seebeck_mass_in_electron_masses": {"300 K": [2.0, 2.1, 2.1, 2.5], "600 K": [2.2, 2.2, 2.2, 1.9], "900 K": [1.9, 1.9, 1.9, 1.6]}, "highest_power_factor_over_relaxation_time_1e10_W_per_m_K2_s": {"300 K": 7.1, "600 K": 12, "900 K": 13}, "doping_at_that_power_factor_per_cm3": {"300 K": 3e+20, "600 K": 4e+20, "900 K": 5e+20}, "seebeck_coefficient_at_that_power_factor_microvolt_per_K": {"300 K": -132, "600 K": -178, "900 K": -193}, "gap_of_these_bands_eV": 5.96}, "ground_state": {"method": "r²SCAN", "program": "dft", "energy_above_hull_meV_per_atom": 0, "magnetic_order": "none"}, "notes_on_the_results": {"notes": ["The bands are r²SCAN's, corrected by a fit to HSE06's own levels at 36 k-points. Near the edges the fit misses a point that is left out of it by about 1 meV, on average.", "The bands have a gap of 5.96 eV, against a gap of 5.10 eV in r²SCAN with spin–orbit coupling.", "Within 0.3 eV of their bottom, the conduction bands have minima at the zone-boundary point k = (1, 0, 0) (one valley). Here k is in the reciprocal axes of the conventional cell. Valleys with a barrier of under 15 meV between them count as one. Where two bands cross, the interpolation can make the crossing look like a valley.", "The sums count the calculated bands' states within 1.2 eV of the band edges, with BoltzTraP2's limit on the Fermi function's argument (fd._FD_XMAX) set to 60. For the second set, our script finds the mean squared velocity at each energy in bins of 0.005 meV, on up to eight randomly shifted k-meshes.", "BoltzTraP2 interpolated the bands from 410 k-points that symmetry leaves distinct, and misses further points near the edges by about 1 meV. The crystal's lattice planes lie up to 8.4 Å apart, so each k-point near a band edge was put on a line of 16 across the zone, at right angles to those planes. As a check, the sums were repeated with lines of half as many, and with a Fourier series that is smoother from one line to the next, each time with other random shifts. That changes the given tables of Seebeck coefficients and conductivities by 2% or less, with a coefficient's size taken as at least 86 μV/K and at most 500.", "The remaining notes are on the crystal's structure and ground state.", "The crystal's relaxation moved far from the starting structure."]}, "run_times": {"this_property": ["r²SCAN+SOC single point with band energies, 4 runs (26 atoms, 30 k-points): from 30 s (bands at 6 k-points) to 1.7 min (bands at 62 k-points) on 16 vCPUs (AMD EPYC), summing to 4.7 min.", "Gaussian-process model of a hybrid's correction to the bands, 3 runs: 1 to 2 s each on 4 vCPUs (AMD EPYC), summing to 4 s.", "HSE06+SOC single point with band energies, 3 runs (26 atoms, 12 k-points, light settings): from 2.1 min (bands at 12 k-points) to 2.2 min (bands at 9 k-points) on 32 vCPUs (AMD EPYC), summing to 6.5 min.", "r²SCAN+SOC single point with band energies, 4 runs (26 atoms, 30 k-points): from 3.8 min to 8.5 min (both of those: bands at 76 k-points) on 16 vCPUs (Intel Xeon), summing to 23 min.", "BoltzTraP2, band interpolation and Boltzmann transport, 3 runs (26 atoms, 18 bands): from 28 s (410 irreducible k-points) to 33 s (210 irreducible k-points) on 4 vCPUs (AMD EPYC), summing to 94 s.", "BoltzTraP2, band interpolation and search for valleys (26 atoms, 18 bands, 114 irreducible k-points): 4 s on 4 vCPUs (AMD EPYC).", "Together these used 11 vCPU-hours."]}}